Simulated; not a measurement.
{"formula": "LiTaS3", "space_group": "C2/m", "property": "refractive index and optical absorption", "method": {"name": "r²SCAN by independent particles, moved to HSE06's gap, without excitons, local fields, phonons or spin–orbit coupling", "program": "dft", "known_error": "In our tests on 54 crystals with direct gaps over 1.2 eV, it missed the refractive index measured below the gap by 3% on average, while Abbe numbers were about a quarter too high, and absorption near the edge was often only half the measured."}, "notes": ["The onsets share the error of HSE06's gap. In our tests on 150 semiconductors to which it gave 1 to 4 eV, HSE06 missed the measured gap by 0.3 eV on average, and was up to about 1 eV too narrow in ionic ones.", "Coordinates of k are in the reciprocal axes of the conventional cell.", "The remaining notes are on the crystal's structure and ground state.", "The gap in r²SCAN is typically 20 to 30% too narrow, by our tests."], "caution": "The crystal's structure or ground state is in some doubt; see the notes after the results.", "values": {"refractive_index_at_long_wavelengths": 3.03, "electronic_permittivity": 9.19, "refractive_index_at_589_nm": 3.96, "refractive_index_at_589_nm_by_polarisation": {"perpendicular to the ab plane": 3.38, "along a": 4.15, "along b": 4.35}, "birefringence_at_long_wavelengths": 0.458, "birefringence_at_589_nm": 0.97, "abbe_number": null, "onset_of_direct_absorption_at_1_per_μm_eV": 1.88, "onset_above_band_gap_eV": 0.09, "onset_of_direct_absorption_at_10_per_μm_eV": 1.98, "direct_absorption_at_589_nm_per_μm": 17, "efficiency_of_an_ideal_solar_cell_0.5_μm_thick_by_direct_absorption_percent": 24.4}, "structure": {"cell": {"a": 6.156, "b": 10.846, "c": 6.317, "beta": 108.08}, "sites": [["Li", "4g", 0, 0.1575, 0], ["Ta", "4h", 0, 0.335, 0.5], ["S", "4i", 0.2826, 0, 0.2663], ["S", "8j", 0.2468, 0.3183, 0.2644]], "relaxed_in": "r²SCAN", "starting_structure": "a calculated one from the Alexandria database"}, "ground_state": {"method": "r²SCAN", "program": "dft", "energy_above_hull_meV_per_atom": 24, "magnetic_order": "none"}, "notes_on_the_results": {"notes": ["Every transition is moved up by 0.47 eV, which makes the least direct gap 1.80 eV, as in HSE06. That is also its band gap, to within 0.02 eV.", "The transition across r²SCAN's least direct gap, at the zone-boundary point k = (0, 1, 0), is forbidden or nearly so: its Kane energy 2|p|²/m is under 0.01 eV. The first transition at that point whose mean Kane energy is 1 eV or more lies 0.06 eV higher.", "Some polarisation reaches 1 per μm at 1.85 eV, and at 1.99 eV all of them do, a spread of 0.15 eV. The first polarisation lies at 14° from a and the last nearly perpendicular to the ab plane, 81° apart.", "Up to 9 eV, the mean ε₂, smoothed by 0.1 eV, has peaks of 12 at 3.1 eV and 9.1 at 6.1 eV.", "Light of 589 nm lies above the direct gap, so the index there is the real part of a complex one, which we haven't tested and which can change fast with the wavelength. The mean index doesn't rise from 656 nm to 486, where it is 4.01 and 3.35, so it has no Abbe number.", "Sunlight (AM1.5G) offers 20.1 mA/cm² above the band gap of 1.78 eV, of which a film 500 nm thick on a mirror, with no reflection at its front, absorbs 17.9. With only the radiative loss of a perfect absorber with that gap, a film's efficiency would be 24.4%.", "Spin–orbit coupling, which is left out, narrows the band gap by 0.06 eV, but hardly changes the least direct one.", "The remaining notes are on the crystal's structure and ground state.", "Another structure of this formula, one from our own calculations in space group C2/m too but with its atoms arranged differently, lies 24 meV per atom below the crystal."]}, "run_times": {"this_property": ["HSE06 single point with band energies (10 atoms, 80 k-points, bands at 8 k-points): 19 s on 16 vCPUs (Intel Xeon).", "r²SCAN single point with independent-particle optics (10 atoms, 100 k-points, 83 bands, k·p interpolation between the k-points): 48 s on 4 vCPUs (Intel Xeon).", "r²SCAN single point with independent-particle optics (10 atoms, 100 k-points, 1 k-point for the optics, 25 empty bands): 16 s on 4 vCPUs (Intel Xeon).", "Together these used 9.3 vCPU-minutes."]}}